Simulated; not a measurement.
{"formula": "Sr2Ag2IrO6", "space_group": "C2/m", "property": "orbital make-up of the electronic states", "method": {"name": "r²SCAN, with Löwdin's projections of the states", "program": "our DFT code", "known_error": "In our tests on 61 crystals, our DFT code and VASP agreed within 0.05 eV on a centre and 1 point on a share nine times in ten, but another choice of orbitals often changes a share by 10 to 60% of itself, and typically moves a centre by 0.1 eV, or by 0.3 for an early metal's d and 0.7 for a metal's p."}, "notes": ["Our DFT code projects the states on free atoms' orbitals, made orthogonal by Löwdin's method, and our own script averages over energy, so counts and shares are approximate.", "A shell's centre is the mean energy of the middle 80% of its filled states, over all its element's atoms, and its marks are the means around their 10% and 90% points. Its count includes its share of the bonds, so a formally empty shell has one too.", "What a shell has below the lowest energy that is counted, as in the 2s bands of N, O and F, is left out, so its count can be short.", "Energies are from the valence-band top, and states are counted down to −12 eV. A shell may have gaps between its marks, so its centre is a mean and needn't be a level. Weight in a distant band can pull a mark far out, and the centre too.", "The shares of the highest filled and the lowest empty state are means over any states that are degenerate with them. Those within 0.3 eV can differ, since a flatter band nearby can outweigh that state.", "The rest of the states lies in shells that aren't named, such as most elements' outer s, or in no orbital, as between the atoms. Most metals' empty p shells aren't projected on, so their neighbours' counts and shares take in part of that weight.", "The empty d shell of Sr is projected on for the shares, and not for the counts.", "The d shell of Sr is wide enough to take in part of the neighbours' states, so its weight in the filled states can be too high.", "These states are calculated without spin–orbit coupling, which would split Ir 5d.", "The remaining notes are on the crystal's structure and ground state.", "The magnetic orders were compared without spin–orbit coupling, which is strong on Ir, and can change which is lowest.", "r²SCAN can choose the wrong magnetic order, or give one to a crystal that really has none."], "caution": "The crystal's structure or ground state is in some doubt; see the notes after the results.", "values": {"filled_shells": {"Ag 4d": {"electrons_per_atom": 9.7, "centre_eV": -2.76, "lower_mark_eV": -4.3, "upper_mark_eV": -1.2}, "Ir 5d": {"electrons_per_atom": 6.1, "centre_eV": -5.05, "lower_mark_eV": -6.7, "upper_mark_eV": -0.6}, "O 2p": {"electrons_per_atom": 5.0, "centre_eV": -3.08, "lower_mark_eV": -6.0, "upper_mark_eV": -0.9}}, "shares_within_0.3_eV_of_the_valence_band_top_percent": {"O 2p": 40, "Ag 4d": 30, "Ir 5d": 15, "Sr 4d": 3, "the rest": 13}, "shares_within_0.3_eV_of_the_conduction_band_bottom_percent": {"Ir 5d": 48, "O 2p": 41, "Sr 4d": 2, "Ag 4d": 2, "the rest": 6}, "shares_of_the_highest_filled_state_percent": {"O 2p": 42, "Ag 4d": 30, "Ir 5d": 15, "Sr 4d": 3, "the rest": 10}, "shares_of_the_lowest_empty_state_percent": {"Ir 5d": 50, "O 2p": 35, "Sr 4d": 4, "Ag 4d": 2, "the rest": 9}}, "structure": {"cell": {"a": 6.068, "b": 10.602, "c": 6.169, "beta": 94.2}, "sites": [["Ag", "4g", 0, 0.1373, 0], ["Sr", "4h", 0, 0.335, 0.5], ["Ir", "2c", 0, 0, 0.5], ["O", "4i", 0.2745, 0, 0.6667], ["O", "8j", 0.1184, 0.1361, 0.3233]], "relaxed_in": "r²SCAN", "starting_structure": "a calculated one from the Alexandria database"}, "ground_state": {"method": "r²SCAN", "program": "our DFT code", "energy_above_hull_meV_per_atom": 102, "magnetic_order": "antiferromagnetic"}, "notes_on_the_results": {"notes": ["The remaining notes are on the crystal's structure and ground state.", "Without a U, the gap in r²SCAN of a compound with moments on an open d shell can be several times too narrow."]}, "run_times": {"this_property": ["Our DFT code, r²SCAN single point with density of states, 2 runs (22 atoms, 96 k-points, 490-point k-mesh for the density of states, spin-polarised): 2.1 to 2.3 min each on 16 vCPUs (AMD EPYC).", "Of these, the runs added for the analysis of the shells (methods run: r²SCAN) used 34 vCPU-minutes.", "Of these, the runs added for the analysis of the band edges (methods run: r²SCAN) used 36 vCPU-minutes.", "A calculation may also rest on runs that weren't added for it."]}}